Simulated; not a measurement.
{"formula": "PbPuV2O8", "space_group": "C2/m", "property": "band gap", "method": {"name": "HSE06, without phonons or spin–orbit coupling", "program": "dft", "known_error": "We have no test on such magnets, and in our tests on four magnetic dioxides of actinides HSE06 missed the measured gap by 0.3 eV on average."}, "notes": ["The least direct gap is taken within one spin.", "Spin–orbit coupling, which is left out, splits a partly filled f shell, and may change this gap markedly.", "Coordinates of k are in the reciprocal axes of the conventional cell.", "The remaining notes are on the crystal's structure and ground state.", "A partly filled 5f shell has several states in r²SCAN, and a calculation can end in one that is up to 0.1 eV per atom above the lowest, with another gap and another ranking of the magnetic orders.", "r²SCAN puts the filled 5f levels of plutonium too high and the empty ones too low, so the real gap may be much wider than r²SCAN's, as it was by 1.5 to 2 eV in our tests of three dioxides.", "r²SCAN can choose the wrong magnetic order, or give one to a crystal that really has none."], "caution": "The crystal's structure or ground state is in some doubt; see the notes after the results.", "values": {"band_gap_eV": 2.81, "gap_type": "indirect", "valence_top_at": "zone-boundary point k = (0, 0, 0.5)", "conduction_bottom_at": "Γ", "least_direct_gap_eV": 2.84, "least_direct_gap_at": "zone-boundary point k = (0, 0, 0.5)", "band_gap_with_spin_orbit_eV": null}, "structure": {"cell": {"a": 8.769, "b": 5.844, "c": 7.648, "beta": 89.98}, "sites": [["Pb", "2a", 0, 0, 0], ["Pu", "2c", 0, 0, 0.5], ["V", "4i", 0.3692, 0, 0.2605], ["O", "4i", 0.243, 0, 0.43], ["O", "4i", 0.2823, 0, 0.0698], ["O", "8j", 0.022, 0.2493, 0.7221]], "relaxed_in": "r²SCAN", "starting_structure": "a calculated one from the Alexandria database"}, "ground_state": {"method": "r²SCAN", "program": "dft", "energy_above_hull_meV_per_atom": 27, "band_gap_eV": 1.16, "band_gap_with_spin_orbit_eV": 1.18, "magnetic_order": "ferromagnetic", "kind_of_order_is_decided_in_this_method": false}, "notes_on_the_results": {"notes": ["Both edges belong to the majority spin.", "HSE06 with spin–orbit coupling isn't set up here for magnets. The change that the coupling makes in r²SCAN would leave a gap of 2.83 eV, but what it does to this partly filled shell there needn't hold in HSE06.", "The remaining notes are on the crystal's structure and ground state.", "Another structure of this formula, one built by analogy with a form of PbThV₂O₈, in space group I-4m2, lies 13 meV per atom below the crystal.", "The ground state's moments on plutonium are the spins alone, without the orbital moments that spin–orbit coupling brings. The real moments on plutonium, and their order, may be quite different, or they may vanish.", "The magnetic order is undecided, since the lowest states are too close to rank with confidence."]}, "run_times": {"this_property": ["HSE06 single point with band energies, 2 runs (12 atoms, 48 k-points, bands at 5 k-points, spin-polarised): 2.6 to 6.3 min each on 16 vCPUs.", "PBEsol+U single point, 2 runs (12 atoms, 18 k-points, spin-polarised): 6 to 11 s each on 4 vCPUs (AMD EPYC).", "PBEsol+U search for the lowest filling of the orbitals (12 atoms, 18 k-points, spin-polarised, light settings): 19 s on 4 vCPUs (AMD EPYC).", "Together these used 2.4 vCPU-hours."]}}